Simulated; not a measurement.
{"film": "amorphous In–Ga–Zn oxide (In:Ga:Zn = 2:1:2)", "defect": "one added F", "series": "Added F atoms in amorphous In–Ga–Zn oxide (In:Ga:Zn = 2:1:2), from site to site", "method": "Plane-wave PAW DFT in our DFT code, at the one k-point (¼, ¼, ¼) and at the film's own fixed lattice. r²SCAN found the structures, with the middle of a smooth cutoff at 330 eV in the searches and then at 540 eV. HSE06, DD-PBE0 and HISS are single points at those structures, at 510 eV. DD-PBE0 has 1/ε∞ = 0.265 of exact exchange, by the film's calculated ε∞, and HISS is a double range-separated hybrid. An even number of electrons was relaxed without spin, and then tested for a lower magnetic state in r²SCAN, but not in the hybrids. \"HSE06, relaxed\" is no single point, but has each structure converged again in HSE06. At each charge DFT relaxed starting structures about the site. Where a first round of those gave a form of the wanted sort, with an even number of electrons, a learned potential proposed more. The lowest form of that sort was taken, which needn't be the lowest in the cell. Where hops were searched, it then settled, step by step, into any lower minimum that it reaches with its charge kept, either over less than 0.2 eV or, if that minimum is no hop away, by a way no higher than its lowest hop. The film wasn't annealed about it. Only the ion F⁻ was searched, between the film's atoms or in the place of an O that it pushes out. The first starts lay within about 3.5 Å of the chosen O, and were followed wherever they relaxed to. A formation energy has the Fermi level at the same method's conduction edge, counts F from ½F₂ at rest, and has Kumagai and Oba's correction for a charge's images. The edges are from a 2×2×2 mesh through Γ. Electrons that spread over more than a quarter of the atoms are the band's, and give no value. Atoms' charges and spins, lengths and harmonic wavenumbers are r²SCAN's, the last with all but the defect's own atoms held. A free energy adds the ideal gases, those atoms' modes and an O₂'s spin states, less the chosen O's three modes for each O of the film that those atoms include or replace, and no other change in the film's vibrations or edges. To see whether the glass itself had relaxed, each of r²SCAN's forms was undone and relaxed, which can miss a gain. A form one hop away wasn't, and may include one. It's the end of a hop that was recorded, and others may end lower. In, Ga and Zn count as bonded to O, F or N within 2.65, 2.35 and 2.5 Å, and to Cl within 0.35 more. Two anions are bonded within 2.1 Å, or 2.3 with Cl. A metal's count of O leaves out an added O₂. Its bond to O is broken or made if it passes that length by 0.15 Å on both sides. Coordinates are in Å from the middle of the defect's anions, or from the O that has most of a lone hole, as are a form's distances to the chosen site and to other forms. The film's change leaves out any atom that is added or taken out, with its bonds.", "film's_making": "The film is modelled by 7 cubic, periodic and stoichiometric cells of 161 atoms, with no surface and no hydrogen of their own. A learned potential cooled each from a melt, at 10 K/ps from 1,900 to 700 K, at no pressure. 1 more of this film's cells was dropped for beginning to crystallise. r²SCAN relaxed the cells to zero pressure, though a cube keeps a shear stress of about 1 GPa, and aged them: it put a vacancy (neutral, and +2) or a proton at each O, or a hydride beside each metal atom, relaxed, undid that and relaxed again, and kept any form that was over 0.04 eV lower with no O–O or metal–metal bond. A wider search can still find lower ones. A sputtered or ALD film isn't made so, and its structure may differ.", "known_errors": "At 30 sites of ten such defects in three compositions, r²SCAN's search was repeated with up to twice the starts and other random shakes. Of their 55 forms, 51 kept their energy within 0.05 eV. The other four differed by 0.3 to 0.5 eV (20 to 35% of r²SCAN's mean gap), two each way, so a search can miss a lower form. In cells four times as large, relaxed again in r²SCAN at the lower cutoff and with no new search, 55 formation energies moved by 0.13 eV, and 39 levels by 0.12 (root mean squares; both about 9% of that gap). Those of charged added O, of two holes and of two trapped electrons moved by up to 0.5. At the same structures, 16 r²SCAN levels differed in VASP by 0.04 eV, and 47 formation energies by 0.08 (root mean squares; 3 and 6% of that gap).", "lab_check": "No energy or level of this defect in an amorphous film was compared with a measurement, so those and their trends with composition are unchecked. In crystals, the enthalpies of making ZnF₂ and GaF₃ from their metals' oxides and F₂, with O₂ given off, were compared with measured ones, at 298 K and with r²SCAN's harmonic modes. HSE06's were 2.5% off (0.05 eV for each F; a root mean square), within our bar of 0.2 eV, r²SCAN's and DD-PBE0's 3%, and HISS's 6%. HSE06's gap of amorphous InGaZnO₄ is 21% under measured ones, and DD-PBE0's and HISS's are 8 to 9% over.", "cell": {"atoms": "In28 Ga14 Zn28 O91", "side_Å": 12.76, "film's_density_g/cm³": 6.03}, "site": "cell 5, site 159, an O that was chosen at random, apart from its cell's others", "cell's_gap_eV": {"r²SCAN": 1.16, "HSE06": 2.26, "DD-PBE0": 3.1, "HISS": 3.17, "HSE06, relaxed": 2.3}, "calculated_static_permittivity_in_the_correction": 13.2, "charges": [{"charge": "−1", "starting_structures": "45", "it_is": "a fluoride ion", "its_anions": [{"atom": "F", "its_metals_(and_how_many_O_each_has)": "Zn at 1.94 Å (3 O), Zn at 2.15 Å (4 O), In at 2.36 Å (5 O)", "Bader_charge_e": -0.78}], "from_the_chosen_site_Å": 4.65, "film's_change": {"furthest_move": "In by 0.79 Å", "move_over_0.5_Å": "1 In, 2 Zn and 1 O", "bonds_broken": "3 In–O and 3 Zn–O", "bonds_made": "1 In–O, 1 Ga–O and 2 Zn–O"}, "atoms_within_3.5_Å_xyz": "F 0.00 0.00 0.00; Zn 0.01 1.93 -0.18; Zn 0.92 0.24 -1.93; In 0.82 -0.86 2.03; O -0.52 0.72 2.46; O 2.42 1.15 -0.83; O 0.35 -1.56 -2.31; O 2.36 -1.45 0.67; O -2.35 -1.74 -0.67; O 0.09 2.09 -2.19; Ga -1.53 -1.66 -2.31; O -0.46 -2.60 1.96; O 1.20 2.91 1.03; Ga 3.48 -0.13 0.08", "its_own_atoms'_wavenumbers_cm⁻¹": [370, 294, 191], "formation_energy_eV": {"r²SCAN": -3.11, "HSE06": -3.25, "DD-PBE0": -3.65, "HISS": -4.04, "HSE06, relaxed": -3.28}, "of_which_the_images'_correction_in_r²SCAN_eV": 0.08, "to_add_for_a_free_energy_eV": {"against": "1 bar of F₂", "100 °C": 0.33}}], "notes": ["At charge −1, this is the form into which it settled while its hops were searched, 0.02 eV under the first search's lowest in r²SCAN.", "At charge −1, the film doesn't go back once the defect is undone, but in r²SCAN stays 0.07 eV over where it began."], "note_on_the_runs": "A run of rough relaxations has up to four, with the time of all and the steps of the longest.", "run_times": ["rough r²SCAN relaxations of a search, in our DFT code, 14 runs (161 to 162 atoms): 115 to 1,189 s each on 4 vCPUs (AMD EPYC, Intel Xeon).", "relaxations with a learned potential, and not DFT (162 atoms): 8 s on one shared H100.", "r²SCAN relaxation and single point, in our DFT code, 4 runs (161 to 162 atoms): 217 to 255 s each on 8 vCPUs (AMD EPYC, AMD EPYC 9755).", "single points in HSE06, DD-PBE0, HISS, with the search for lower states, in our DFT code, 2 runs (162 atoms): 38 to 48 s each on one H100.", "HSE06 relaxation and single point, in our DFT code, 2 runs (162 atoms): 23 to 24 s each on one H100.", "r²SCAN force constants by finite differences, in our DFT code, 3 runs (161 to 162 atoms): 183 to 395 s each on 8 vCPUs (AMD EPYC, AMD EPYC 9755).", "the molecule F₂ in each method, with its modes, in our DFT code (2 atoms): 199 s on 8 vCPUs (AMD EPYC).", "rough r²SCAN relaxations of a search, in our DFT code (161 atoms): 73 s on 8 vCPUs (AMD EPYC).", "single points in HSE06, DD-PBE0, HISS, with the search for lower states, in our DFT code (161 atoms): 45 s on one H200.", "HSE06 relaxation and single point, in our DFT code (161 atoms): 20 s on one H200.", "single points in r²SCAN, HSE06, DD-PBE0, HISS, with the search for lower states, in our DFT code (161 atoms): 113 s on one H200.", "single points in HSE06, with the search for lower states, in our DFT code (161 atoms): 37 s on one H200."]}